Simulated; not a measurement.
{"property": "core-level binding energies and their shifts (XPS)", "surface": "dried amorphous SiO₂, with strained, exposed Si and 1.4 free OH per nm²", "species": "BuOH (butanol), adsorbed whole. Its O is bonded to 1 Si of the surface.", "structure_from": "r²SCAN+rVV10 in our DFT code relaxed it, after a search with a learned potential. It's the lowest structure found in which the adsorbate stays whole, and its reactions, which may lead lower, weren't searched for.", "series": ["Core levels after adsorption of water and the alcohols, ROH, on dried amorphous SiO₂, with strained, exposed Si and 1.4 free OH per nm², changing the group R", "Core levels after adsorption of butyl compounds, BuX, on dried amorphous SiO₂, with strained, exposed Si and 1.4 free OH per nm², changing the head group X", "Core levels after adsorption of BuOH on amorphous SiO₂, changing how the surface is ended"], "slab": "The slab was cut from a glass that the learned potential PET-MAD-S 1.6 quenched from the melt, and that r²SCAN+rVV10 relaxed to zero stress. Its lower part is held, and the cut bonds there are capped with H or OH. That potential chose which silanols to condense, and annealed the top, and r²SCAN+rVV10 then chose among several forms. Here its cell has 59 O, 29 Si, 18 H and 4 C in all, on 1.45 nm², which makes 0.69 of the added species per nm². This is one patch of 1.5 nm² of one glass, whose sites differ from each other and from other patches'. It has strained small rings, and hollows about 5 Å deep. Its two silanols are a vicinal pair, with no hydrogen bond. One top Si is strongly flattened, and may be unusually reactive. The clean face is metastable, as a rearranged form of a slab of 95 atoms lies about 2.4 eV lower in r²SCAN+rVV10.", "definition": "A binding energy is the energy that takes one electron out of that atom's core shell, with the other electrons relaxed and the nuclei held, as in the main line of an X-ray photoelectron spectrum (XPS). It counts from the clean face's vacuum level, with the substrate's own lines held where they are on the clean face, as spectra are aligned in practice. A measured spectrum counts from the sample's Fermi level, and so lies several eV lower, so it's the distances between the lines here, the substrate's included, that compare with one. A shift is this line less the other, so that a positive one is a higher binding energy. Its initial-state part is the change in the depth of the shell's Kohn–Sham level without a hole, and its final-state part is the rest, which is negative where the hole is better screened. Satellites, multiplets and vibrations are left out.", "method": "Plane-wave PAW DFT in VASP 6.6.1, in r²SCAN, HSE06 and PBEsol, all on that one structure, with a cutoff of 450 eV, real-space projectors, Gaussian smearing of 0.05 eV, the Γ point, and the Coulomb kernel cut off across the vacuum. The PAW files are O, Si_GW, H and C. Each energy is the difference of two self-consistent total energies, with and without the hole (ΔSCF). The hole is spherical and has no spin, and the rest of the core is frozen. The runs have no spin. The electron leaves the slab. Our own classical correction turns the thin slab, with a hole in every cell, into a thick solid with one hole. It treats the hole as a charge in a layered dielectric (after Komsa and Pasquarello, Phys. Rev. Lett. 110, 095505, 2013), whose permittivity is the slab's own answer to a field in r²SCAN. With a hole the bands' fillings are held, with few or no empty bands, so VASP's warnings of too few bands and of their order are expected. The energy is minimised until a step gains under 3 meV, or for at most 16 steps (twice, if those still gain over 30), in PBEsol from the ground state's orbitals, and then in each other functional from the last one's. That aims at the state which grows out of the ground state, though where the hole pulls an empty level down, electrons can drift into it. Charges are Bader's, from critic2, and count the hole's own. They're only a rough guide to a shift, since a hole makes its atom's basin swell, and the border between two atoms of one element moves easily. So a species' gain of Bader electrons overstates what the hole draws from the slab, most of all where its atom is bonded to the surface. A bond here is a distance within about 0.4 Å of the sum of two covalent radii.", "scale": "The calculation gives only differences, so each functional is made to match one measured line of each element, which no shift depends on: O 1s at 539.9 eV in H2O gas (as given by Ozaki et al., 2016); C 1s at 290.84 eV in CH4 gas (as given by Wang and Chong, 2025); Si 2p3/2 at 107.1 eV in SiH4 gas (our estimate from the 107.3 eV that Ozaki et al., 2016 give for Si 2p, which we take for the doublet's centre).", "known_errors": "Our lab check was on OH, water and small molecules on oxides, half of them on TiO₂. r²SCAN missed 14 measured shifts between two lines of one element in one sample by 0.30 eV on average, or 11% of their mean size (HSE06 by 0.31 eV and PBEsol by 0.29 eV), and by 1.1 at most, and had the right sign in 14 of the 14 of 0.2 eV or more. It missed 4 distances between lines of unlike elements by 0.34 eV on average, or 0.16% (HSE06 by 0.26 eV and PBEsol by 0.53 eV), and by 0.5 at most. That met our own marks. It had no case like this one, with such a species on this sort of substrate, so these values' errors may be larger. On the molecules by which we chose the PAW files, r²SCAN's shifts differed on average from those of all-electron PySCF, whose whole core relaxes, by 0.03 eV for O (2%; 8 molecules; 0.05 eV in the final-state part alone), 0.05 eV for C (1%; 10 molecules; 0.03 eV in the final-state part alone) and 0.18 eV for Si (7%; 6 molecules; 0.11 eV in the final-state part alone). In tests on a few insulators and semiconductors, a line moved by 0.03 eV on average and 0.16 at most with the holes twice as far apart, at the same coverage (21 holes, in PBEsol); by 0.03 eV on average and 0.10 at most with a thicker slab (9 holes, in PBEsol); by 0.01 eV on average and 0.08 at most with a finer k-mesh (15 holes, in PBEsol); by 0.03 eV on average and 0.13 at most with a cutoff of 600 eV and exact projectors (9 holes, in r²SCAN). Between our thin slabs of one compound, the distance of the substrate's own lines from each other varies by up to about 0.4 eV (0.7 in SrTiO₃). No shift of a surface species from a free molecule was checked against measurements, and such a one also has the error of the face's vacuum level. The lines are for this coverage, and include the field of the species in the other cells. In three PBEsol tests outside metals, a quarter of the coverage moved a line by 0.14 to 0.37 eV, or 14 to 27% of the species' change to the vacuum level. A line also depends on its structure: bonds 0.02 Å shorter moved one molecule's Hf 4f by 0.22 eV.", "substrate": {"about": "Its own lines are of a hole on one atom near the clean slab's middle, which is only 5 Å under its outermost atoms, moved by their initial-state shifts to the mean of that element's atoms there.", "binding_energy_eV": {"Si 2p3/2": {"r²SCAN": 108.81, "HSE06": 108.85, "PBEsol": 108.57}, "O 1s": {"r²SCAN": 538.17, "HSE06": 538.16, "PBEsol": 538.18}}, "standard_deviation_of_those_atoms'_levels_in_r²SCAN_eV": {"Si": 0.18, "O": 0.16}, "electronic_permittivity_in_the_slab's_middle_in_r²SCAN": 2.3, "change_of_the_vacuum_level_from_the_clean_face's_in_r²SCAN_eV": -0.92}, "lines": [{"line": "O 1s", "atom": "O1", "which_is": "O in BuOH, bonded to H and C, and to Si of the surface", "atoms_like_it_with_itself": 1, "bond_lengths_ang": {"H": [0.97], "C": [1.49], "surface Si": [1.82]}, "height_over_the_clean_face's_outermost_heavy_atom_ang": 0.1, "binding_energy_eV": {"r²SCAN": 541.03, "HSE06": 541.05, "PBEsol": 541.0}, "shifts": [{"from": "the substrate's own line", "eV": {"r²SCAN": 2.86, "HSE06": 2.89, "PBEsol": 2.82}, "initial-state_part_in_r²SCAN_eV": 2.67, "final-state_part_in_r²SCAN_eV": 0.19}, {"from": "free BuOH's O bonded to H and C", "eV": {"r²SCAN": 2.39, "HSE06": 2.41, "PBEsol": 2.29}, "initial-state_part_in_r²SCAN_eV": 3.63, "final-state_part_in_r²SCAN_eV": -1.24}], "in_r²SCAN": {"bader_charge_without_and_with_the_hole_e": [-1.28, -0.82], "species'_gain_of_bader_electrons_with_the_hole": 0.15, "correction_for_the_hole's_images_already_included_eV": 2.3}}, {"line": "C 1s", "atom": "C2", "which_is": "C in BuOH, bonded to 2 H, O and C", "atoms_like_it_with_itself": 1, "bond_lengths_ang": {"H": [1.09, 1.09], "O": [1.49], "C": [1.51]}, "height_over_the_clean_face's_outermost_heavy_atom_ang": 0.9, "binding_energy_eV": {"r²SCAN": 293.22, "HSE06": 293.33, "PBEsol": 293.13}, "shifts": [{"from": "free BuOH's C bonded to 2 H, O and C", "eV": {"r²SCAN": 1.13, "HSE06": 1.2, "PBEsol": 1.03}, "initial-state_part_in_r²SCAN_eV": 1.94, "final-state_part_in_r²SCAN_eV": -0.81}], "in_r²SCAN": {"bader_charge_without_and_with_the_hole_e": [0.38, -0.58], "species'_gain_of_bader_electrons_with_the_hole": 0.12, "correction_for_the_hole's_images_already_included_eV": 2.38}}, {"line": "C 1s", "atom": "C3", "which_is": "C in BuOH, bonded to 2 H and 2 C", "atoms_like_it_with_itself": 1, "bond_lengths_ang": {"H": [1.09, 1.1], "C": [1.52, 1.53]}, "height_over_the_clean_face's_outermost_heavy_atom_ang": -0.3, "binding_energy_eV": {"r²SCAN": 290.77, "HSE06": 290.8, "PBEsol": 290.75}, "shifts": [{"from": "free BuOH's C bonded to 2 H and 2 C (the one at 290.39 eV in r²SCAN, 1.52 and 1.52 Å from its heavy neighbours)", "eV": {"r²SCAN": 0.38, "HSE06": 0.38, "PBEsol": 0.29}, "initial-state_part_in_r²SCAN_eV": 1.24, "final-state_part_in_r²SCAN_eV": -0.86}], "in_r²SCAN": {"bader_charge_without_and_with_the_hole_e": [0.11, -1.07], "species'_gain_of_bader_electrons_with_the_hole": 0.07, "correction_for_the_hole's_images_already_included_eV": 2.3}}, {"line": "C 1s", "atom": "C4", "which_is": "C in BuOH, bonded to 2 H and 2 C", "atoms_like_it_with_itself": 1, "bond_lengths_ang": {"H": [1.1, 1.1], "C": [1.51, 1.53]}, "height_over_the_clean_face's_outermost_heavy_atom_ang": 1.0, "binding_energy_eV": {"r²SCAN": 291.48, "HSE06": 291.52, "PBEsol": 291.47}, "shifts": [{"from": "free BuOH's C bonded to 2 H and 2 C (the one at 290.48 eV in r²SCAN, 1.51 and 1.52 Å from its heavy neighbours)", "eV": {"r²SCAN": 1.0, "HSE06": 1.01, "PBEsol": 0.92}, "initial-state_part_in_r²SCAN_eV": 1.7, "final-state_part_in_r²SCAN_eV": -0.7}], "in_r²SCAN": {"bader_charge_without_and_with_the_hole_e": [0.01, -1.06], "species'_gain_of_bader_electrons_with_the_hole": 0.08, "correction_for_the_hole's_images_already_included_eV": 2.41}}, {"line": "C 1s", "atom": "C5", "which_is": "C in BuOH, bonded to 3 H and C", "atoms_like_it_with_itself": 1, "bond_lengths_ang": {"H": [1.09, 1.09, 1.09], "C": [1.52]}, "height_over_the_clean_face's_outermost_heavy_atom_ang": -0.1, "binding_energy_eV": {"r²SCAN": 290.55, "HSE06": 290.56, "PBEsol": 290.51}, "shifts": [{"from": "free BuOH's C bonded to 3 H and C", "eV": {"r²SCAN": 0.12, "HSE06": 0.13, "PBEsol": 0.05}, "initial-state_part_in_r²SCAN_eV": 0.92, "final-state_part_in_r²SCAN_eV": -0.8}], "in_r²SCAN": {"bader_charge_without_and_with_the_hole_e": [0.02, -1.07], "species'_gain_of_bader_electrons_with_the_hole": 0.05, "correction_for_the_hole's_images_already_included_eV": 2.32}}, {"line": "Si 2p3/2", "atom": "Si6", "which_is": "surface Si bonded to 4 O, and to O of the species", "atoms_like_it_with_itself": 1, "bond_lengths_ang": {"O": [1.68, 1.71, 1.73, 1.76], "species O": [1.82]}, "height_over_the_clean_face's_outermost_heavy_atom_ang": -1.5, "binding_energy_eV": {"r²SCAN": 109.51, "HSE06": 109.59, "PBEsol": 109.23}, "shifts": [{"from": "the substrate's own line", "eV": {"r²SCAN": 0.7, "HSE06": 0.74, "PBEsol": 0.66}, "initial-state_part_in_r²SCAN_eV": 0.89, "final-state_part_in_r²SCAN_eV": -0.19}], "in_r²SCAN": {"bader_charge_without_and_with_the_hole_e": [3.23, 3.36], "correction_for_the_hole's_images_already_included_eV": 2.16}}], "agreement_of_the_functionals": {"shifts_whose_sign_they_agree_on": 6, "shifts_whose_sign_they_disagree_on": 0, "other_shifts_within_0.1_eV_of_zero_in_one_or_more": 1, "their_mean_span": "0.10 eV, or 8% of the shifts' mean size"}, "clean_face's_top_atoms'_binding_energies_in_r²SCAN_eV": ["O bonded to H and Si, 0.3 Å deep: 538.64", "Si bonded to 4 O, 1.1 Å deep: 109.34", "O bonded to 2 Si, 1.6 Å deep: 537.91"], "structure": {"about": "In Å, with z along the outward normal. The atoms with lines are numbered, and the rest of the species and the slab's nearest atoms follow.", "cell_ang": [[12.048, 0.0, 0.0], [-0.184, 12.041, 0.0], [0.0, 0.0, 22.0]], "atoms": ["O1 0.00 0.00 0.00", "C2 0.49 1.14 0.82", "C3 2.75 1.30 -0.38", "C4 2.00 1.10 0.94", "C5 4.25 1.38 -0.16", "Si6 -0.85 0.10 -1.61", "H 4.64 0.46 0.28", "H 4.78 1.55 -1.10", "H 4.51 2.20 0.52", "H 2.51 0.50 -1.08", "H 2.38 2.22 -0.85", "H 2.31 0.16 1.42", "H 2.26 1.89 1.64", "H -0.01 1.04 1.78", "H 0.14 2.03 0.30", "H 0.65 -0.72 -0.06", "O 0.14 1.05 -2.58", "O -1.58 1.55 -1.06", "O -2.35 -0.75 -1.48", "O 0.13 -1.30 -2.01", "O 2.31 -0.59 -3.52", "O 1.76 4.78 -0.10", "O 3.90 1.50 -3.73", "O -2.19 0.57 -4.01", "O 4.81 -0.82 -2.72", "H 2.66 4.96 0.20", "Si -2.91 2.35 -1.40", "Si 0.21 1.81 -3.98", "Si 3.83 -0.14 -3.82", "O 6.84 -1.31 -1.09", "Si -3.96 -0.37 -1.68", "Si 1.28 -1.77 -3.08", "O -4.10 1.19 -1.12", "O -2.00 -2.06 -3.91", "O 3.56 4.19 -3.30", "O 1.56 2.69 -4.12", "Si 5.59 -2.02 -1.95", "O -2.62 3.85 -0.77", "Si 3.16 2.88 -4.22", "Si -2.96 -0.83 -4.30"]}, "run_times": ["the ground state of a slab in VASP, in PBEsol and then r²SCAN and then HSE06, with its answer to a field (110 atoms): 957 s on 16 vCPUs (AMD EPYC).", "a core hole of a slab in VASP, in PBEsol and then r²SCAN and then HSE06, 6 runs (110 atoms): 400 to 579 s each on 16 vCPUs (AMD EPYC, Intel Xeon)."]}